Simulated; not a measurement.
{"formula": "FeNi3", "space_group": "Pm-3m", "property": "dilute substitutional solute", "of": {"solute": "Co"}, "method": {"name": "r²SCAN supercell, relaxed in a fixed cell and corrected for its strain", "program": "dft", "known_error": "In pure non-magnetic metals, plain r²SCAN missed 22 measured heats of solution by 0.13 eV on average and up to 0.5, 32 changes of volume by 0.6 Å³ and up to 3.8, with transition metals' the worst, and 18 bindings with a vacancy by 0.07 eV and up to 0.2, and all three heats at saturation were 0.3 to 0.7 eV too high; no compound was checked; no magnet was checked in this functional."}, "notes": ["Those differ slightly, which adds to the error of any difference between the runs, and can by itself fail a check.", "One atom of Co took the place of one of Ni or Fe in a ferromagnetic supercell of 64 atoms that repeats every 9.9 Å, and the atoms were relaxed in the fixed cell. Each of two unlike sites was calculated.", "No site between the atoms was calculated. Each relaxation kept its starting symmetry, so a lower form with less would have been missed. Zero-point motion and the entropy of vibrations are left out.", "The remaining notes are on the crystal's structure and ground state.", "r²SCAN can give a metal moments that are too large, or that the real one lacks, and can choose the wrong order."], "values": {"replaces": "Ni", "heat_of_solution_from_its_element_eV": -0.09, "chemical_potential_of_the_replaced_atom_for_that_heat_from_its_element_eV": -0.16, "heat_of_solution_at_saturation_eV": 0.05, "change_of_volume_Å3_per_solute_atom": 0.1, "solute_moment_μB": 1.9}, "structure": {"cell": {"a": 3.514}, "sites": [["Fe", "1a", 0, 0, 0], ["Ni", "3c", 0, 0.5, 0.5]], "relaxed_in": "r²SCAN", "starting_structure": "a measured one from the Crystallography Open Database"}, "ground_state": {"method": "r²SCAN", "program": "dft", "energy_above_hull_meV_per_atom": 0, "magnetic_order": "ferromagnetic"}, "notes_on_the_results": {"notes": ["Its heat of solution on Ni is −0.09 eV, counted from ferromagnetic fcc Co (space group Fm-3m, lower in r²SCAN than its usual form), so dissolving it gives off heat. That is for the growth of the host that favours the solute most, with a chemical potential, counted from the element at 0 K, of −0.16 eV for Ni, in equilibrium with solid FeNi from the Materials Project. It would be 0.12 eV on Fe, in the growth that favours each. At saturation the heat on Ni is 0.05 eV, with chemical potentials, counted from the elements at 0 K, of −0.02 eV for Co and −0.03 eV for Ni, in equilibrium with solid CoNi from our own calculations and solid FeCo from the Materials Project. The higher that is, the less dissolves. r²SCAN puts the magnetic metal Co too low in energy beside many of its compounds, so a heat that is counted from it may be some tenths of an eV too high, above all where the solute loses its moment.", "Relaxing moves the nearest atoms: 4 Fe by 0.02 Å inwards on average; 8 Ni by 0.01 Å outwards on average. By the cell's stress and the host's bulk modulus, each atom of Co would hardly change the crystal's volume, by 0.1 Å³. The Co has a moment of 1.85 μB, along the host's. It changes the crystal's net moment by +0.84 μB."]}, "run_times": {"this_property": ["Choice of a supercell: 2 s on 16 vCPUs (Intel Xeon).", "r²SCAN single point, 3 runs (4 atoms, 3,456 k-points, spin-polarised): 9 to 12 s each on 4 vCPUs (AMD EPYC), summing to 31 s.", "r²SCAN single point, 5 runs (64 atoms, spin-polarised): from 31 s (3×3×3 k-mesh) to 3.4 min (6×6×6 k-mesh) on 16 vCPUs, summing to 7.4 min.", "r²SCAN relaxation in a fixed cell, 4 runs (64 atoms, 3×3×3 k-mesh, spin-polarised): from 33 s (2 steps) to 67 s (4 steps) on 16 vCPUs (AMD EPYC), summing to 3.1 min.", "r²SCAN single point, with its SCF unconverged (64 atoms, 3×3×3 k-mesh, spin-polarised): 8.3 min on 16 vCPUs (AMD EPYC).", "r²SCAN single point (64 atoms, 3×3×3 k-mesh, spin-polarised): 19 min on 32 vCPUs (AMD EPYC).", "Together these used 15 vCPU-hours.", "Its runs, timed or not, include those on the perfect crystal, but not any shared ones behind its elements' energies and its competing phases."]}}